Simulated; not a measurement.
{"series": "Responses to fields and strains: Fluorite oxides with 1 Mg on cation sites and 1 anion vacancy, in a cell of 32 formula units, as a (111) film at +2% strain", "what_changes": "the host", "about": "These values are gathered from the members' own records, and the series may have further members that aren't given here. A pair of members is compared in the methods that have both. The methods disagree on it if two put it in opposite orders, each by more than any stated margin, and it's otherwise too close to tell if one is within that margin. Signs are counted likewise. A percentage is null where the mean size is within the margin. Agreement between methods doesn't show that they're right.", "quantities": [{"quantity": "the polar phase's static permittivity normal to the film", "methods_and_checks": ["DFT, for one domain at 0 K, from structures that the learned potential PET-MAD proposed. Each functional has its own relaxations. Against measurements, the static permittivity of stress-free cells in r²SCAN+rVV10 had errors of −31 to +145% (8 values) in HfO2 and its alloys and −11 to +27% (6 values) in ZrO2 and its alloys."], "members": [{"member": "Hf0.5Zr0.5O2", "r²SCAN+rVV10": 24.4, "r²SCAN": 24.8, "PBEsol": 25.7, "LDA": 25.6}, {"member": "HfO2", "r²SCAN+rVV10": 21.6, "r²SCAN": 22.2, "PBEsol": 23.0, "LDA": 22.2}, {"member": "ZrO2", "r²SCAN+rVV10": 27.5, "r²SCAN": 27.7, "PBEsol": 28.8, "LDA": 29.5}], "agreement": {"margin": 0.3, "all methods": {"on_each_member's_sign": {"agree": 3, "disagree": 0}, "on_each_pair's_order": {"agree": 3, "disagree": 0}}, "r²SCAN against r²SCAN+rVV10": {"on_each_member's_sign": {"agree": 3, "disagree": 0}, "on_each_pair's_order": {"agree": 3, "disagree": 0}, "mean_difference": 0.4, "mean_absolute_difference_as_percent_of_the_mean_size": 1.6, "mean_absolute_difference_in_changes_between_members_as_percent_of_their_mean_size": 6.8}, "PBEsol against r²SCAN+rVV10": {"on_each_member's_sign": {"agree": 3, "disagree": 0}, "on_each_pair's_order": {"agree": 3, "disagree": 0}, "mean_difference": 1.33, "mean_absolute_difference_as_percent_of_the_mean_size": 5.4, "mean_absolute_difference_in_changes_between_members_as_percent_of_their_mean_size": 1.7}, "LDA against r²SCAN+rVV10": {"on_each_member's_sign": {"agree": 3, "disagree": 0}, "on_each_pair's_order": {"agree": 3, "disagree": 0}, "mean_difference": 1.27, "mean_absolute_difference_as_percent_of_the_mean_size": 5.2, "mean_absolute_difference_in_changes_between_members_as_percent_of_their_mean_size": 23.7}}}, {"quantity": "the polar phase's e33, in C/m²", "methods_and_checks": ["DFT, for one domain at 0 K, from structures that the learned potential PET-MAD proposed. Each functional has its own relaxations. Signs are for an axis along the polarisation, as counted from the fluorite structure. This quantity wasn't checked against measurements in HfO2 or ZrO2."], "members": [{"member": "Hf0.5Zr0.5O2", "r²SCAN+rVV10": -1.22, "r²SCAN": -1.27, "PBEsol": -1.17, "LDA": -1.12}, {"member": "HfO2", "r²SCAN+rVV10": -1.25, "r²SCAN": -1.37, "PBEsol": -1.2, "LDA": -1.17}, {"member": "ZrO2", "r²SCAN+rVV10": -1.28, "r²SCAN": -1.28, "PBEsol": -1.21, "LDA": -1.17}], "agreement": {"margin": 0.015, "all methods": {"on_each_member's_sign": {"agree": 3, "disagree": 0}, "on_each_pair's_order": {"agree": 1, "disagree": 1, "too_close_to_tell": 1}}, "r²SCAN against r²SCAN+rVV10": {"on_each_member's_sign": {"agree": 3, "disagree": 0}, "on_each_pair's_order": {"agree": 1, "disagree": 1, "too_close_to_tell": 1}, "mean_difference": -0.0567, "mean_absolute_difference_as_percent_of_the_mean_size": 4.5, "mean_absolute_difference_in_changes_between_members_as_percent_of_their_mean_size": 200.0}, "PBEsol against r²SCAN+rVV10": {"on_each_member's_sign": {"agree": 3, "disagree": 0}, "on_each_pair's_order": {"agree": 2, "disagree": 0, "too_close_to_tell": 1}, "mean_difference": 0.0567, "mean_absolute_difference_as_percent_of_the_mean_size": 4.5, "mean_absolute_difference_in_changes_between_members_as_percent_of_their_mean_size": 33.3}, "LDA against r²SCAN+rVV10": {"on_each_member's_sign": {"agree": 3, "disagree": 0}, "on_each_pair's_order": {"agree": 2, "disagree": 0, "too_close_to_tell": 1}, "mean_difference": 0.0967, "mean_absolute_difference_as_percent_of_the_mean_size": 7.7, "mean_absolute_difference_in_changes_between_members_as_percent_of_their_mean_size": 50.0}}}, {"quantity": "the polar phase's d33 with its plane clamped, in pm/V", "methods_and_checks": ["DFT, for one domain at 0 K, from structures that the learned potential PET-MAD proposed. Each functional has its own relaxations. Signs are for an axis along the polarisation, as counted from the fluorite structure. This quantity wasn't checked against measurements in HfO2 or ZrO2."], "members": [{"member": "Hf0.5Zr0.5O2", "r²SCAN+rVV10": 0.47, "r²SCAN": -0.37, "PBEsol": 0.59, "LDA": 2.88}, {"member": "HfO2", "r²SCAN+rVV10": -0.03, "r²SCAN": -0.76, "PBEsol": 0.06, "LDA": 0.95}, {"member": "ZrO2", "r²SCAN+rVV10": 1.33, "r²SCAN": 0.39, "PBEsol": 1.51, "LDA": 5.75}], "agreement": {"margin": 0.05, "all methods": {"on_each_member's_sign": {"agree": 1, "disagree": 2}, "on_each_pair's_order": {"agree": 3, "disagree": 0}}, "r²SCAN against r²SCAN+rVV10": {"on_each_member's_sign": {"agree": 1, "disagree": 1, "too_close_to_tell": 1}, "on_each_pair's_order": {"agree": 3, "disagree": 0}, "mean_difference": -0.837, "mean_absolute_difference_as_percent_of_the_mean_size": 137.2, "mean_absolute_difference_in_changes_between_members_as_percent_of_their_mean_size": 15.4}, "PBEsol against r²SCAN+rVV10": {"on_each_member's_sign": {"agree": 2, "disagree": 0, "too_close_to_tell": 1}, "on_each_pair's_order": {"agree": 3, "disagree": 0}, "mean_difference": 0.13, "mean_absolute_difference_as_percent_of_the_mean_size": 21.3, "mean_absolute_difference_in_changes_between_members_as_percent_of_their_mean_size": 6.6}, "LDA against r²SCAN+rVV10": {"on_each_member's_sign": {"agree": 2, "disagree": 0, "too_close_to_tell": 1}, "on_each_pair's_order": {"agree": 3, "disagree": 0}, "mean_difference": 2.6, "mean_absolute_difference_as_percent_of_the_mean_size": 426.8, "mean_absolute_difference_in_changes_between_members_as_percent_of_their_mean_size": 252.9}}}, {"quantity": "the tetragonal phase's static permittivity normal to the film, with its fourfold axis at about 55° to the film's normal", "methods_and_checks": ["DFT, for one domain at 0 K, from structures that the learned potential PET-MAD proposed. Each functional has its own relaxations. Against measurements, the static permittivity of stress-free cells in r²SCAN+rVV10 had errors of −31 to +145% (8 values) in HfO2 and its alloys and −11 to +27% (6 values) in ZrO2 and its alloys."], "members": [{"member": "Hf0.5Zr0.5O2", "note": "In every method the tetragonal cell has distorted with the cell's own period, and only 29 to 37% of the Hf and Zr that could have eight bonds keep them. That can halve its permittivity.", "r²SCAN+rVV10": 27.0, "r²SCAN": 27.6, "PBEsol": 28.3, "LDA": 26.4}, {"member": "HfO2", "note": "In every method the tetragonal cell has distorted with the cell's own period, and only 33 to 37% of the Hf and Zr that could have eight bonds keep them. That can halve its permittivity. The tetragonal phase's ions don't respond linearly to fields of ±1 MV/cm in r²SCAN+rVV10, so its linear values may hold only for much smaller ones.", "r²SCAN+rVV10": 28.4, "PBEsol": 29.3, "LDA": 26.6}, {"member": "ZrO2", "note": "In every method the tetragonal cell has distorted with the cell's own period, and only 52 to 70% of the Hf and Zr that could have eight bonds keep them. That can halve its permittivity.", "r²SCAN+rVV10": 28.9, "r²SCAN": 29.5, "PBEsol": 29.7, "LDA": 28.3}], "agreement": {"margin": 0.3, "all methods": {"on_each_member's_sign": {"agree": 3, "disagree": 0}, "on_each_pair's_order": {"agree": 2, "disagree": 0, "too_close_to_tell": 1}}, "PBEsol against r²SCAN+rVV10": {"on_each_member's_sign": {"agree": 3, "disagree": 0}, "on_each_pair's_order": {"agree": 3, "disagree": 0}, "mean_difference": 1.0, "mean_absolute_difference_as_percent_of_the_mean_size": 3.6, "mean_absolute_difference_in_changes_between_members_as_percent_of_their_mean_size": 26.3}, "LDA against r²SCAN+rVV10": {"on_each_member's_sign": {"agree": 3, "disagree": 0}, "on_each_pair's_order": {"agree": 2, "disagree": 0, "too_close_to_tell": 1}, "mean_difference": -1.0, "mean_absolute_difference_as_percent_of_the_mean_size": 3.6, "mean_absolute_difference_in_changes_between_members_as_percent_of_their_mean_size": 63.2}, "r²SCAN against r²SCAN+rVV10": {"on_each_member's_sign": {"agree": 2, "disagree": 0}, "on_each_pair's_order": {"agree": 1, "disagree": 0}, "mean_difference": 0.6, "mean_absolute_difference_as_percent_of_the_mean_size": 2.1, "mean_absolute_difference_in_changes_between_members_as_percent_of_their_mean_size": 0.0}}}, {"quantity": "the monoclinic phase's static permittivity normal to the film, with its long axis (when stress-free) at about 55° to the film's normal, its twofold axis at about 55° to the film's normal and the normal within its obtuse angle", "methods_and_checks": ["DFT, for one domain at 0 K, from structures that the learned potential PET-MAD proposed. Each functional has its own relaxations. Against measurements, the static permittivity of stress-free cells in r²SCAN+rVV10 had errors of −31 to +145% (8 values) in HfO2 and its alloys and −11 to +27% (6 values) in ZrO2 and its alloys."], "members": [{"member": "Hf0.5Zr0.5O2", "r²SCAN+rVV10": 20.5, "r²SCAN": 20.9, "PBEsol": 21.3, "LDA": 20.2}, {"member": "HfO2", "r²SCAN+rVV10": 19.2, "r²SCAN": 19.5, "PBEsol": 20.0, "LDA": 19.1}, {"member": "ZrO2", "r²SCAN+rVV10": 21.2, "r²SCAN": 21.5, "PBEsol": 21.9, "LDA": 20.9}], "agreement": {"margin": 0.2, "all methods": {"on_each_member's_sign": {"agree": 3, "disagree": 0}, "on_each_pair's_order": {"agree": 3, "disagree": 0}}, "r²SCAN against r²SCAN+rVV10": {"on_each_member's_sign": {"agree": 3, "disagree": 0}, "on_each_pair's_order": {"agree": 3, "disagree": 0}, "mean_difference": 0.333, "mean_absolute_difference_as_percent_of_the_mean_size": 1.6, "mean_absolute_difference_in_changes_between_members_as_percent_of_their_mean_size": 5.0}, "PBEsol against r²SCAN+rVV10": {"on_each_member's_sign": {"agree": 3, "disagree": 0}, "on_each_pair's_order": {"agree": 3, "disagree": 0}, "mean_difference": 0.767, "mean_absolute_difference_as_percent_of_the_mean_size": 3.8, "mean_absolute_difference_in_changes_between_members_as_percent_of_their_mean_size": 5.0}, "LDA against r²SCAN+rVV10": {"on_each_member's_sign": {"agree": 3, "disagree": 0}, "on_each_pair's_order": {"agree": 3, "disagree": 0}, "mean_difference": -0.233, "mean_absolute_difference_as_percent_of_the_mean_size": 1.1, "mean_absolute_difference_in_changes_between_members_as_percent_of_their_mean_size": 10.0}}}]}